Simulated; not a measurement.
{"formula": "Rb3Mn2Br8", "space_group": "R-3m", "property": "electric field gradients and quadrupole couplings", "method": {"name": "r²SCAN+U+rVV10 (U = 1.7 eV on Mn)", "program": "dft", "known_error": "In our tests on 74 crystals, none a known magnet or with a U, 83 quadrupole couplings lay typically 10% from the measured ones, but small ones can be far off, and in four salts with nearly degenerate d orbitals Fe's Mössbauer splittings were mostly 1.6 to 3 times too large."}, "notes": ["The gradients are for atoms at rest. Vzz is the tensor's principal value of largest size. A coupling is the size of eQVzz/h, for the isotope's tabulated quadrupole moment Q (Stone, IAEA, INDC(NDS)-0833, 2021). A site's number counts its element's sites in the structure's order.", "The gradients are those of the magnetic state, whose order, uneven filling of the orbitals or slight distortion can give a site a gradient or an asymmetry that the structure's symmetry forbids. Where it makes a site's atoms differ, the largest is given. An NQR line leaves out the hyperfine field of that order, which would split it.", "The remaining notes are on the crystal's structure and ground state.", "r²SCAN+U+rVV10 can choose the wrong magnetic order, or give one to a crystal that really has none."], "caution": "Some of these results are doubtful; see the notes after them.", "values": {"sites": {"Rb1": {"Vzz_1e21_V_per_m2": -3.17, "asymmetry": 0.0, "isotope": "87Rb", "quadrupole_coupling_size_MHz": 10.2, "highest_NQR_line_MHz": 5.11}, "Rb2": {"Vzz_1e21_V_per_m2": -1.82, "asymmetry": 0.0, "isotope": "87Rb", "quadrupole_coupling_size_MHz": 5.87, "highest_NQR_line_MHz": 2.94}, "Mn": {"Vzz_1e21_V_per_m2": -2.67, "asymmetry": 0.0, "isotope": "55Mn", "quadrupole_coupling_size_MHz": 21.3, "highest_NQR_line_MHz": 6.4}, "Br1": {"Vzz_1e21_V_per_m2": 13.2, "asymmetry": 0.0, "Vzz_axis": "along c (towards a neighbouring Mn)", "isotope": "79Br", "quadrupole_coupling_size_MHz": 98.2, "highest_NQR_line_MHz": 49.1}, "Br2": {"Vzz_1e21_V_per_m2": 19.7, "asymmetry": 0.18, "Vzz_axis": "towards a neighbouring Mn", "isotope": "79Br", "quadrupole_coupling_size_MHz": 147, "highest_NQR_line_MHz": 74.1}}}, "structure": {"cell": {"a": 7.372, "c": 28.85}, "sites": [["Rb", "3a", 0, 0, 0], ["Rb", "6c", 0, 0, 0.2047], ["Mn", "6c", 0, 0, 0.4033], ["Br", "6c", 0, 0, 0.3186], ["Br", "18h", 0.1579, 0.8421, 0.1041]], "relaxed_in": "r²SCAN+U+rVV10 (U = 1.7 eV on Mn)", "starting_structure": "a calculated one from the Alexandria database"}, "ground_state": {"method": "r²SCAN+U+rVV10", "program": "dft", "energy_above_hull_meV_per_atom": 82, "magnetic_order": "ferromagnetic", "kind_of_order_is_decided_in_this_method": false}, "notes_on_the_results": {"notes": ["By Löwdin's projections, Br1's p orbital along the axis of Vzz holds 1.81 electrons, and the two across it 1.93 each on average; Br2's p orbital along the axis of Vzz holds 1.74 electrons, and the two across it 1.92 each on average. These counts move charge from anions to cations, so they compare only between sites with like neighbours, and to about 0.03 electron. In our tests an imbalance of under 0.2 electron followed the gradient poorly.", "At Rb1, Rb2 and Mn, a coarser mesh of k-points may change the gradient by up to a quarter, or by 0.04 × 10²¹ V/m² where it is small.", "The remaining notes are on the crystal's structure and ground state.", "The magnetic order is undecided, since the lowest states are too close to rank with confidence.", "The electrons with a U may settle in several states, and this is the lowest that a search found in this cell.", "The crystal comes out as a metal with its U, which suits insulators: a U favours moments, and an order of charges or orbitals that would open a gap can be missed."]}, "run_times": {"this_property": ["r²SCAN+U+rVV10 single point with electric field gradients, 2 runs (13 atoms, spin-polarised): 46 s (196 k-points) and 87 s (500 k-points) on 16 vCPUs (Intel Xeon).", "r²SCAN+U+rVV10 single point (13 atoms, 196 k-points, spin-polarised): 62 s on 16 vCPUs (Intel Xeon).", "Together these used 52 vCPU-minutes."]}}